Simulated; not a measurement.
{"formula": "Sr2MgS3", "space_group": "P-3m1", "property": "band gap", "method": {"name": "HSE06, without phonons or spin–orbit coupling, but for the values that name the coupling", "program": "dft", "known_error": "In our tests on 150 semiconductors to which it gave 1 to 4 eV, HSE06 missed the measured gap by 0.3 eV on average, and was up to about 1 eV too narrow in ionic ones."}, "structure": {"cell": {"a": 4.078, "c": 10.008}, "sites": [["Sr", "2d", "1/3", "2/3", 0.3197], ["Mg", "1a", 0, 0, 0], ["S", "1b", 0, 0, 0.5], ["S", "2d", "1/3", "2/3", 0.8612]], "relaxed_in": "r²SCAN", "starting_structure": "a calculated one from the Open Quantum Materials Database"}, "values": {"band_gap_eV": 3.47, "gap_type": "indirect", "valence_top_at": "Γ", "conduction_bottom_at": "M", "least_direct_gap_eV": 4.08, "least_direct_gap_at": "Γ", "band_gap_with_spin_orbit_eV": 3.46}, "ground_state": {"method": "r²SCAN", "program": "dft", "energy_above_hull_meV_per_atom": 71, "band_gap_eV": 2.93, "magnetic_order": "none"}, "notes_on_the_results": {"notes": ["The gap with spin–orbit coupling is HSE06's, less the 0.01 eV that the coupling takes from the gap in r²SCAN on this structure."]}, "run_times": {"this_property": ["HSE06 single point with band energies (6 atoms, 72 k-points, bands at 1 k-point): 10 s on 16 vCPUs (Intel Xeon).", "r²SCAN+SOC single point with band energies (6 atoms, 72 k-points, with a search for the band edges over many further k-points): 4 s on 16 vCPUs (AMD EPYC).", "Together these used 3.7 vCPU-minutes.", "Of these, the runs added for a study of the band edges with spin–orbit coupling (methods run: r²SCAN+SOC) used 64 vCPU-seconds.", "A calculation may also rest on runs that weren't added for it."]}}